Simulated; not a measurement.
{"formula": "C6H4Br2O2S", "space_group": "Cc", "property": "orbital make-up of the electronic states", "method": {"name": "r²SCAN+rVV10, with Löwdin's projections of the states", "program": "our DFT code", "known_error": "In our tests on 61 crystals, our DFT code and VASP agreed within 0.05 eV on a centre and 1 point on a share nine times in ten, but another choice of orbitals often changes a share by 10 to 60% of itself, and typically moves a centre by 0.1 eV, or by 0.3 for an early metal's d and 0.7 for a metal's p."}, "notes": ["Our DFT code projects the states on free atoms' orbitals, made orthogonal by Löwdin's method, and our own script averages over energy, so counts and shares are approximate.", "A shell's centre is the mean energy of the middle 80% of its filled states, over all its element's atoms, and its marks are the means around their 10% and 90% points. Its count includes its share of the bonds, so a formally empty shell has one too.", "Energies are from the valence-band top, and states are counted down to −12 eV. A shell may have gaps between its marks, so its centre is a mean and needn't be a level. Weight in a distant band can pull a mark far out, and the centre too.", "The shares of the highest filled and the lowest empty state are means over any states that are degenerate with them. Those within 0.3 eV can differ, since a flatter band nearby can outweigh that state.", "The rest of the states lies in shells that aren't named, such as most elements' outer s, or in no orbital, as between the atoms.", "These states are calculated without spin–orbit coupling, which would split Br 4p.", "The remaining notes are on the crystal's structure and ground state.", "In a crystal of molecules, the gap in r²SCAN+rVV10 was typically 35 to 45% narrower than by G₀W₀ in our tests."], "caution": "Some of these results are doubtful; see the notes after them.", "values": {"filled_shells": {"C 2p": {"electrons_per_atom": 2.5, "centre_eV": -5.74, "lower_mark_eV": -9.5, "upper_mark_eV": -1.1}, "H 1s": {"electrons_per_atom": 0.7, "centre_eV": -6.02, "lower_mark_eV": -10.2, "upper_mark_eV": -3.1}, "O 2p": {"electrons_per_atom": 4.3, "centre_eV": -5.29, "lower_mark_eV": -9.4, "upper_mark_eV": -1.5}, "S 3p": {"electrons_per_atom": 3.7, "centre_eV": -4.05, "lower_mark_eV": -8.2, "upper_mark_eV": -0.6}, "Br 4p": {"electrons_per_atom": 5.0, "centre_eV": -3.27, "lower_mark_eV": -6.5, "upper_mark_eV": -1.7}}, "shares_within_0.3_eV_of_the_valence_band_top_percent": {"C 2p": 57, "Br 4p": 26, "O 2p": 12, "S 3p": 2, "H 1s": 1, "the rest": 2}, "shares_within_0.3_eV_of_the_conduction_band_bottom_percent": {"C 2p": 38, "Br 4p": 24, "S 3p": 5, "O 2p": 3, "H 1s": 1, "the rest": 29}, "shares_of_the_highest_filled_state_percent": {"C 2p": 59, "Br 4p": 27, "O 2p": 9, "S 3p": 1, "H 1s": 1, "the rest": 2}, "shares_of_the_lowest_empty_state_percent": {"C 2p": 40, "Br 4p": 21, "S 3p": 5, "O 2p": 3, "H 1s": 2, "the rest": 29}}, "structure": {"cell": {"a": 24.997, "b": 4.95, "c": 15.543, "beta": 123.88}, "sites": [["C", "4a", 0, -0.006, 0], ["C", "4a", 0.0039, 0.2943, 0.3747], ["C", "4a", 0.0537, 0.0414, 0.9994], ["C", "4a", 0.0563, 0.1273, 0.4273], ["C", "4a", 0.1326, 0.3344, 0.7312], ["C", "4a", 0.1455, 0.2639, 0.0324], ["C", "4a", 0.1499, 0.3998, 0.2873], ["C", "4a", 0.1624, -0.0012, 0.5043], ["C", "4a", 0.2406, 0.2267, 0.8362], ["C", "4a", 0.2454, 0.3975, 0.9143], ["C", "4a", 0.2949, 0.0751, 0.8727], ["C", "4a", 0.3031, 0.3681, 0.0076], ["H", "4a", 0.0958, 0.3624, 0.6492], ["H", "4a", 0.1083, 0.3103, 0.2814], ["H", "4a", 0.1157, 0.19, 0.7646], ["H", "4a", 0.1246, 0.405, 0.9673], ["H", "4a", 0.1692, 0.2609, 0.2564], ["H", "4a", 0.1826, 0.1423, 0.5686], ["H", "4a", 0.188, 0.3538, 0.1001], ["H", "4a", 0.1965, 0.0323, 0.9827], ["O", "4a", 0.1002, 0.2211, 0.0611], ["O", "4a", 0.1054, 0.1159, 0.4145], ["O", "4a", 0.1881, 0.2217, 0.7375], ["O", "4a", 0.1974, 0.4371, 0.397], ["S", "4a", 0.3522, 0.1359, 0.0018], ["S", "4a", 0.4511, 0.2501, 0.9116], ["Br", "4a", 0.3094, 0.1633, 0.2944], ["Br", "4a", 0.3287, 0.4484, 0.6299], ["Br", "4a", 0.4824, 0.3454, 0.5902], ["Br", "4a", 0.4875, 0.0491, 0.2741]], "relaxed_in": "r²SCAN+rVV10", "starting_structure": "a measured one from the Crystallography Open Database"}, "ground_state": {"method": "r²SCAN+rVV10", "program": "our DFT code", "energy_above_hull_meV_per_atom": 357, "magnetic_order": "none"}, "notes_on_the_results": {"notes": ["What a shell has below the lowest energy that is counted, as in the 2s bands of N, O and F, is left out, so its count can be short. That limit may run through a band here, so the marks and centres of H 1s may depend on it."]}, "run_times": {"this_property": ["Our DFT code, r²SCAN+rVV10 single point with density of states (60 atoms, 6×6×6 k-mesh, 12×12×12 k-mesh for the density of states): 38 min on 16 vCPUs (Intel Xeon)."]}}